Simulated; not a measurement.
{"formula": "KBa4Sb3O", "space_group": "I4/mcm", "property": "infrared spectrum", "method": {"name": "r²SCAN+rVV10, from the harmonic vibrations at Γ and the Born charges, with the response to a field in r²SCAN", "program": "dft", "known_error": "In our tests of r²SCAN on 200 measured infrared and Raman lines of 41 crystals, half of the frequencies were within 1.6% and nine in ten within 7%, soft ones worst, but no intensity was compared with a measurement."}, "notes": ["By symmetry, the optical modes are 3A1g + 2B1g + 4B2g + 6Eg, seen in Raman spectra alone; 5A2u + 8Eu, seen in infrared spectra alone; and 2A1u + 3A2g + 3B1u + B2u, seen in neither.", "Only a few kinds of bond are examined in naming a mode's motion, so it may also stretch others.", "The lines are at their harmonic, transverse frequencies. Stability away from Γ wasn't calculated. Intensities are areas, averaged over directions and for a mole of the formula as it's written. A relative one has the largest as 100, and is null where symmetry forbids the line. Brackets give the direction of the field that is absorbed. Only the main shares of the kinetic energy are given.", "The values leave out spin–orbit coupling.", "The remaining notes are on the crystal's structure and ground state.", "The gap in r²SCAN+rVV10 is typically 20 to 30% too narrow, by our tests."], "caution": "Some of these results are doubtful; see the notes after them.", "structure": {"cell": {"a": 8.839, "c": 16.552}, "sites": [["K", "4c", 0, 0, 0], ["Ba", "16l", 0.159, 0.659, 0.1546], ["Sb", "4a", 0, 0, 0.25], ["Sb", "8h", 0.3843, 0.8843, 0], ["O", "4b", 0, 0.5, 0.25]], "relaxed_in": "r²SCAN+rVV10", "starting_structure": "a calculated one from the Materials Project"}, "values": {"infrared_active_lines": 13, "strongest_line_cm-1": 267, "its_intensity_km_per_mol": 1167, "total_intensity_km_per_mol": 3037, "highest_polar_longitudinal_frequency_cm-1": 326, "lines": [{"frequency_cm-1": 50, "symmetry": "Eg", "relative_intensity": null, "raman_active": true, "kinetic_energy": "Ba 86%"}, {"frequency_cm-1": 53, "symmetry": "Eu (⊥ c)", "relative_intensity": 0, "raman_active": false, "kinetic_energy": "Ba 52%, Sb 46%"}, {"frequency_cm-1": 54, "symmetry": "A1u", "relative_intensity": null, "raman_active": false, "kinetic_energy": "K 77%, Ba 23%"}, {"frequency_cm-1": 56, "symmetry": "B1u", "relative_intensity": null, "raman_active": false, "kinetic_energy": "Sb 50%, Ba 50%"}, {"frequency_cm-1": 56, "symmetry": "A2u (∥ c)", "relative_intensity": 9, "raman_active": false, "kinetic_energy": "K 57%, Sb 30%"}, {"frequency_cm-1": 57, "symmetry": "A2g", "relative_intensity": null, "raman_active": false, "kinetic_energy": "Sb 61%, Ba 39%"}, {"frequency_cm-1": 60, "symmetry": "B2u", "relative_intensity": null, "raman_active": false, "kinetic_energy": "Ba 100%"}, {"frequency_cm-1": 64, "symmetry": "B1g", "relative_intensity": null, "raman_active": true, "kinetic_energy": "Ba 92%"}, {"frequency_cm-1": 66, "symmetry": "Eu (⊥ c)", "relative_intensity": 8, "raman_active": false, "kinetic_energy": "Sb 68%, Ba 27%"}, {"frequency_cm-1": 67, "symmetry": "B2g", "relative_intensity": null, "raman_active": true, "kinetic_energy": "Ba 97%"}, {"frequency_cm-1": 70, "symmetry": "A2g", "relative_intensity": null, "raman_active": false, "kinetic_energy": "Sb 76%, Ba 24%"}, {"frequency_cm-1": 73, "symmetry": "Eg", "relative_intensity": null, "raman_active": true, "kinetic_energy": "Ba 95%"}, {"frequency_cm-1": 80, "symmetry": "A2u (∥ c)", "relative_intensity": 0, "raman_active": false, "kinetic_energy": "Sb 77%"}, {"frequency_cm-1": 83, "symmetry": "A2g", "relative_intensity": null, "raman_active": false, "kinetic_energy": "Sb 63%, Ba 37%"}, {"frequency_cm-1": 84, "symmetry": "A2u (∥ c)", "relative_intensity": 0, "raman_active": false, "kinetic_energy": "Ba 64%, K 27%"}, {"frequency_cm-1": 85, "symmetry": "Eu (⊥ c)", "relative_intensity": 7, "raman_active": false, "kinetic_energy": "Sb 56%, Ba 41%"}, {"frequency_cm-1": 86, "symmetry": "Eg", "relative_intensity": null, "raman_active": true, "kinetic_energy": "Sb 77%, Ba 22%"}, {"frequency_cm-1": 90, "symmetry": "Eu (⊥ c)", "relative_intensity": 4, "raman_active": false, "kinetic_energy": "Ba 51%, Sb 33%, K 15%"}, {"frequency_cm-1": 92, "symmetry": "B1g", "relative_intensity": null, "raman_active": true, "kinetic_energy": "Sb 92%"}, {"frequency_cm-1": 95, "symmetry": "Eg", "relative_intensity": null, "raman_active": true, "kinetic_energy": "Sb 86%"}, {"frequency_cm-1": 102, "symmetry": "Eu (⊥ c)", "relative_intensity": 21, "raman_active": false, "kinetic_energy": "Ba 58%, Sb 38%"}, {"frequency_cm-1": 103, "symmetry": "Eg", "relative_intensity": null, "raman_active": true, "kinetic_energy": "Ba 78%, Sb 22%"}, {"frequency_cm-1": 108, "symmetry": "A1u", "relative_intensity": null, "raman_active": false, "kinetic_energy": "Ba 77%, K 23%"}, {"frequency_cm-1": 109, "symmetry": "A2u (∥ c)", "relative_intensity": 21, "raman_active": false, "kinetic_energy": "Ba 52%, Sb 47%"}, {"frequency_cm-1": 110, "symmetry": "B1u", "relative_intensity": null, "raman_active": false, "kinetic_energy": "Ba 50%, Sb 50%"}, {"frequency_cm-1": 111, "symmetry": "A1g", "relative_intensity": null, "raman_active": true, "kinetic_energy": "Ba 97%"}, {"frequency_cm-1": 121, "symmetry": "B2g", "relative_intensity": null, "raman_active": true, "kinetic_energy": "Ba 98%"}, {"frequency_cm-1": 131, "symmetry": "A1g", "relative_intensity": null, "raman_active": true, "kinetic_energy": "Ba 100%"}, {"frequency_cm-1": 135, "symmetry": "Eu (⊥ c)", "relative_intensity": 1, "raman_active": false, "kinetic_energy": "K 89%"}, {"frequency_cm-1": 136, "symmetry": "B1u", "relative_intensity": null, "raman_active": false, "kinetic_energy": "Ba 100%"}, {"frequency_cm-1": 141, "symmetry": "Eu (⊥ c)", "relative_intensity": 8, "raman_active": false, "kinetic_energy": "K 79%, Sb 17%"}, {"frequency_cm-1": 163, "symmetry": "A1g", "relative_intensity": null, "raman_active": true, "kinetic_energy": "Sb 97%"}, {"frequency_cm-1": 164, "symmetry": "B2g", "relative_intensity": null, "raman_active": true, "kinetic_energy": "Sb 97%"}, {"frequency_cm-1": 267, "symmetry": "Eu (⊥ c)", "relative_intensity": 100, "raman_active": false, "kinetic_energy": "O 96%", "motion": "stretches Ba–O"}, {"frequency_cm-1": 272, "symmetry": "Eg", "relative_intensity": null, "raman_active": true, "kinetic_energy": "O 94%", "motion": "stretches Ba–O"}, {"frequency_cm-1": 287, "symmetry": "A2u (∥ c)", "relative_intensity": 81, "raman_active": false, "kinetic_energy": "O 96%", "motion": "stretches Ba–O"}, {"frequency_cm-1": 295, "symmetry": "B2g", "relative_intensity": null, "raman_active": true, "kinetic_energy": "O 98%", "motion": "stretches Ba–O"}]}, "ground_state": {"method": "r²SCAN+rVV10", "program": "dft", "energy_above_hull_meV_per_atom": 0, "magnetic_order": "none"}, "notes_on_the_results": {"notes": ["The second strongest line, at 287 cm⁻¹, is 81% as strong as the strongest, so a small error could make them change places.", "The Born charges, as means over directions and each element's atoms, are 1.07 for K, 2.42 for Ba, −2.50 for Sb and −3.25 for O. A line's dipole needn't follow from the mean Born charges, since their principal values run from 1.94 to 2.97 for Ba and from −3.19 to −2.04 for Sb."]}, "run_times": {"this_property": ["r²SCAN+rVV10 finite-difference Γ-point phonons with their ground state (18 atoms, 36 k-points): 1.8 min on 16 vCPUs (AMD EPYC).", "r²SCAN DFPT permittivity and Born charges with their ground state (18 atoms, 36 k-points, further k-points of its own for the field's response): 35 s on 16 vCPUs (AMD EPYC).", "Together these used 37 vCPU-minutes."]}}